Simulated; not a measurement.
{"formula": "Ag2CdSiTe3Se", "space_group": "Cm", "property": "large polarons", "method": {"name": "r²SCAN+rVV10, by Fröhlich's model and Feynman's solution of it, from the band masses, the Born charges and the vibrations at Γ, with the response to a field in r²SCAN", "program": "dft", "known_error": "In our tests on six simple semiconductors and halides, the electrons' coupling lay within 20% of the value that follows from measurements in five (listed by Devreese, arXiv:cond-mat/0004497) and was half of it in CuCl (whose measured phonon we took from memory), and holes, edges of d or f bands and compounds of Pb, Bi or Po weren't tested."}, "notes": ["Spin–orbit coupling is left out. Where an edge is made of the levels of Te or Se, other than s levels, it can change that carrier's mass severalfold, and the other values change with the mass.", "Masses are in electron masses, at the polar phonons' energy from each band edge, and α is the Fröhlich coupling. The model leaves out short-range forces, which can trap a carrier whatever its α.", "Here k is in the reciprocal vectors of the cell that is given.", "The remaining notes are on the crystal's structure and ground state.", "r²SCAN+rVV10 puts Cu's and Ag's filled d levels too high, so such a compound's gap is typically 0.6 to 1.1 eV too narrow, and can close.", "With spin–orbit coupling a gap in r²SCAN+rVV10 is usually too narrow, so it needn't be nearer the real one than the gap without."], "caution": "Some of these results are doubtful; see the notes after them.", "structure": {"cell": {"a": 8.649, "b": 8.768, "c": 7.509, "beta": 124.24}, "sites": [["Ag", "4b", 0, 0.2339, 0], ["Cd", "2a", 0.508, 0, 0.4807], ["Si", "2a", 0.0165, 0, 0.4788], ["Te", "2a", 0.6615, 0, 0.2288], ["Te", "4b", 0.1205, 0.2275, 0.7269], ["Se", "2a", 0.1258, 0, 0.262]], "relaxed_in": "r²SCAN+rVV10", "starting_structure": "a calculated one from the Open Quantum Materials Database"}, "values": {"electron_frohlich_coupling": 0.234, "electron_polaron_binding_meV": 4.5, "electron_polaron_mass_m_e": 0.11, "hole_frohlich_coupling": null, "hole_polaron_binding_meV": null, "hole_polaron_mass_m_e": null, "mean_longitudinal_polar_phonon_meV": 19}, "ground_state": {"method": "r²SCAN+rVV10", "program": "dft", "energy_above_hull_meV_per_atom": 41, "magnetic_order": "none"}, "notes_on_the_results": {"notes": ["ε∞ is 8.81 and ε₀ is 11.4, and 1/ε∞ − 1/ε₀, as a mean over directions, is 0.0260. The longitudinal polar modes that screen most lie between 8 and 43 meV. One mean stands for them only roughly.", "Electrons, at Γ: the conductivity mass is 0.10, and α uses ⟨√m⟩² = 0.11. Summed over the polar modes, α is 0.23, and with a mean phonon of 19 meV the length √(ħ/2mω) is 43.2 Å. The polaron is bound by 4.5 meV, and its mass is 0.11.", "Holes, at the zone-boundary point k = (1, 0, −0.5): the conductivity mass is 0.58, and α uses ⟨√m⟩² = 0.81. Summed over the polar modes, α is 0.61, and with a mean phonon of 19 meV the length √(ħ/2mω) is 15.5 Å. The polaron is bound by 12.0 meV, and its mass is 0.69. With the band's anisotropy, the coupling is taken to add to the polaron's mass as α = 1.00 would in a round band. By direction and band, the masses run from about 0.23 to 6.2 or more, so one mass stands for them only roughly. None of these numbers for the holes counts as a value, since in r²SCAN+rVV10 another valley at a point near k = (0, 0.08, 0), or a flat stretch of the band, lies within 0.05 eV of their edge, and the model leaves that out.", "With so narrow a calculated gap, ε∞ and a light band's mass can be far off, and the polarons' values with them."]}, "run_times": {"this_property": ["r²SCAN+rVV10 finite-difference Γ-point phonons with their ground state (8 atoms, 180 k-points): 3.7 min on 16 vCPUs (AMD EPYC).", "r²SCAN DFPT permittivity and Born charges with their ground state (8 atoms, 180 k-points, further k-points of its own for the field's response): 2.1 min on 16 vCPUs (AMD EPYC).", "r²SCAN+rVV10 single point with band energies, 3 runs (8 atoms, 100 k-points): from 11 s (bands at 45 k-points) to 15 s (bands at 105 k-points) on 16 vCPUs (AMD EPYC), summing to 40 s.", "r²SCAN+rVV10 single point with band energies, 2 runs (8 atoms, 100 k-points): 27 s (bands at 8 k-points) and 28 s (bands at 30 k-points) on 4 vCPUs (AMD EPYC).", "Together these used 1.8 vCPU-hours."]}}